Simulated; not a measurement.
{"formula": "Ba2CrTaO6", "space_group": "Fm-3m", "property": "magnetocrystalline anisotropy and orbital moments", "method": {"name": "r²SCAN with spin–orbit coupling, in the projected form, by second variation", "program": "dft", "known_error": "On insulators with first-row d³ or high-spin d⁵ ions in our tests, it missed the measured anisotropy by up to 0.35 meV per magnetic atom. On eight of those in the DFT code, second variation missed by up to 0.13 meV, which was half of that crystal's measured value, and gave the wrong sign for one with a tiny anisotropy. r²SCAN has no unique form for spins that can tilt. On 60 random magnets with small cells, in the DFT code but with older PAW data and coarser k-meshes, the spin–orbit part in its multicollinear form, which we trust less, differed from the projected form's by a median of 21%, and had the other sign for 6. In the projected form, second variation came within 10% of self-consistent runs for 56 of the 58 of those that had both."}, "notes": ["These values belong to the calculated collinear order, which may well not be the real one, and another order would have others.", "Spin–orbit coupling is added to the collinear state by second variation. In r²SCAN the spin moments within atomic spheres are Cr ±2.40 μB. This calculation leaves out the U, so its moments and gap differ from the ground state's. Without spin–orbit coupling, and on a rough k-mesh, the gap is about 2.3 eV.", "The anisotropy is for 0 K, and includes the dipolar energy. We haven't tested the orbital moments against measurements.", "The remaining notes are on the crystal's structure and ground state.", "In our tests on oxides, the gap in r²SCAN with a U missed measured ones by 0.5 eV on average, and was about as often too wide as too narrow.", "r²SCAN+U can choose the wrong magnetic order, or give one to a crystal that really has none."], "caution": "Some of these results are doubtful; see the notes after them.", "structure": {"cell": {"a": 8.061}, "sites": [["Ba", "8c", 0.25, 0.25, 0.25], ["Cr", "4a", 0, 0, 0], ["Ta", "4b", 0.5, 0.5, 0.5], ["O", "24e", 0.2519, 0, 0]], "relaxed_in": "r²SCAN+U (U = 1 eV on Cr)", "starting_structure": "a calculated one from the Alexandria database"}, "values": {"anisotropy_constant_MJ_per_m3": -0.029, "anisotropy_energy_meV_per_magnetic_atom": -0.024, "easy_plane_at_right_angles_to": "c", "direction_is_clear_of_the_known_error": false, "orbital_moments_μB": {"spins along c": {"Cr": -0.033}, "spins along a": {"Cr": -0.033}}}, "ground_state": {"method": "r²SCAN+U", "program": "dft", "energy_above_hull_meV_per_atom": 0, "magnetic_order": "antiferromagnetic"}, "notes_on_the_results": {"notes": ["In the calculated order, spins are opposed in 2/3 of the Cr–Cr pairs at 5.70 Å and in none at 8.06 Å. The real crystal's pattern can be another.", "The spins come out lying in the plane at right angles to c. Along c they cost 0.0236 meV per magnetic atom more, so K = −0.0289 MJ/m³, to within about 0.0001 from the k-points and their smearing. K is less than semilocal functionals usually miss by in an insulator, so which direction is easier isn't settled. The order has less symmetry than the crystal, and this is for the domain whose spins are reversed by the shortest step along [011] and kept by that along [110].", "In meV per magnetic atom, the energy along a less that along c is made of −0.0111 from spin–orbit coupling in second variation and −0.0125 from the dipolar fields between the atoms (without a sample's shape). Half the change in each element's spin–orbit energy is Ba +0.0000, Cr +0.0006, Ta −0.0101, O −0.0006. That splits what two elements cause together equally between them, and would add up to the first part if second order were exact.", "Orbital moments are means over a site's atoms, projected on orthogonalised (Löwdin) atomic orbitals, in second variation, and positive where parallel to the atom's spin.", "The dipolar part is summed over the spin density of the run without spin–orbit coupling. It leaves out each atom's field on itself, taking an atom to be all the points that lie nearest to it.", "In its projected form, r²SCAN sees the spin density only along the direction that is being tested, so a tilt of the spins away from that direction has no exchange field.", "The finest k-mesh has 256 points, with a smearing of 0.05 eV. The directions are compared by their free energies at that smearing. The PAW data and the cutoff, of 594 eV, are the defaults of the DFT code.", "The remaining notes are on the crystal's structure and ground state.", "In rougher runs, whose k-points may differ, another magnetic order lies only 1.8 meV per Cr above the one that is given, and has a gap in r²SCAN+U that is about 0.5 eV wider."]}, "run_times": {"this_property": ["r²SCAN single point (20 atoms, 32 k-points, spin-polarised): 16 s on 4 vCPUs (Intel Xeon).", "NumPy and SciPy, dipolar sum over the spin density: 12 s on 4 vCPUs (Intel Xeon).", "r²SCAN single point with force-theorem magnetic anisotropy, continued from the converged state, 2 runs (20 atoms, 32 k-points, spin-polarised): 70 s and 2.8 min (256-point k-mesh for the non-self-consistent bands) on 4 vCPUs (Intel Xeon).", "Together these used 18 vCPU-minutes."]}}